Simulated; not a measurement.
{"formula": "Cs2MgF4", "space_group": "I4/mmm", "property": "Bader charges", "method": {"name": "r²SCAN, with Bader's analysis of the density", "program": "our DFT code", "known_error": "In our tests on over 100 crystals, our DFT code's and VASP's mean charges of an element differed by 0.01 e in the median, and by about 0.3 e at most, in perchlorates, where our DFT code's match a calculation with all the electrons."}, "notes": ["A Bader charge is not an oxidation state: in a salt it's usually smaller, and in an alloy it also counts how the atoms share the space.", "Our own script averages the atoms' charges, and gives any maximum of the density on a bond between two like atoms of a non-metal or metalloid to those atoms.", "The remaining notes are on the crystal's structure and ground state.", "The gap of a halide in r²SCAN is typically 25 to 35% too narrow, by our tests."], "structure": {"cell": {"a": 4.182, "c": 14.724}, "sites": [["Cs", "4e", 0, 0, 0.3498], ["Mg", "2a", 0, 0, 0], ["F", "4c", 0, 0.5, 0], ["F", "4e", 0, 0, 0.1338]], "relaxed_in": "r²SCAN", "starting_structure": "a calculated one, made by putting other elements into a structure from the Materials Project or the Crystallography Open Database and relaxing it with the learned potential PET-OMat"}, "values": {"mean_charges_e": {"Cs": 0.9, "Mg": 1.79, "F": -0.9}, "mean_basin_volumes_Å3": {"Cs": 32.4, "Mg": 4.7, "F": 14.8}}, "ground_state": {"method": "r²SCAN", "program": "our DFT code", "energy_above_hull_meV_per_atom": 3, "magnetic_order": "none"}, "run_times": {"this_property": ["Our DFT code, r²SCAN single point with Bader charges (7 atoms, 400 k-points): 7 s on 4 vCPUs (Intel Xeon)."]}}